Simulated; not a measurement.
{"formula": "C11H10N2O5S", "space_group": "P-1", "property": "orbital make-up of the electronic states", "method": {"name": "r²SCAN+rVV10, with Löwdin's projections of the states", "program": "our DFT code", "known_error": "In our tests on 61 crystals, our DFT code and VASP agreed within 0.05 eV on a centre and 1 point on a share nine times in ten, but another choice of orbitals often changes a share by 10 to 60% of itself, and typically moves a centre by 0.1 eV, or by 0.3 for an early metal's d and 0.7 for a metal's p."}, "notes": ["Our DFT code projects the states on free atoms' orbitals, made orthogonal by Löwdin's method, and our own script averages over energy, so counts and shares are approximate.", "A shell's centre is the mean energy of the middle 80% of its filled states, over all its element's atoms, and its marks are the means around their 10% and 90% points. Its count includes its share of the bonds, so a formally empty shell has one too.", "Energies are from the valence-band top, and states are counted down to −12 eV. A shell may have gaps between its marks, so its centre is a mean and needn't be a level. Weight in a distant band can pull a mark far out, and the centre too.", "The shares of the highest filled and the lowest empty state are means over any states that are degenerate with them. Those within 0.3 eV can differ, since a flatter band nearby can outweigh that state.", "The rest of the states lies in shells that aren't named, such as most elements' outer s, or in no orbital, as between the atoms.", "The remaining notes are on the crystal's structure and ground state.", "In a crystal of molecules, the gap in r²SCAN+rVV10 was typically 35 to 45% narrower than by G₀W₀ in our tests."], "caution": "Some of these results are doubtful; see the notes after them.", "structure": {"cell": {"a": 6.715, "b": 9.421, "c": 9.528, "alpha": 80.79, "beta": 73.76, "gamma": 87.8}, "sites": [["C", "2i", 0.0118, 0.4024, 0.2049], ["C", "2i", 0.0123, 0.742, 0.8377], ["C", "2i", 0.0722, 0.6719, 0.2769], ["C", "2i", 0.0942, 0.414, 0.6362], ["C", "2i", 0.1008, 0.9361, 0.6463], ["C", "2i", 0.1223, 0.5461, 0.6741], ["C", "2i", 0.1711, 0.1526, 0.1733], ["C", "2i", 0.1763, 0.4916, 0.1183], ["C", "2i", 0.2067, 0.6249, 0.1533], ["C", "2i", 0.2536, 0.0889, 0.0314], ["C", "2i", 0.4127, 0.1608, 0.7764], ["H", "2i", 0.0377, 0.7283, 0.9473], ["H", "2i", 0.0956, 0.7766, 0.3035], ["H", "2i", 0.2018, 0.9983, 0.5485], ["H", "2i", 0.2028, 0.3801, 0.5401], ["H", "2i", 0.2814, 0.455, 0.0221], ["H", "2i", 0.3, 0.2119, 0.1861], ["H", "2i", 0.2854, 0.1222, 0.7426], ["H", "2i", 0.3337, 0.693, 0.0835], ["H", "2i", 0.4748, 0.2608, 0.7066], ["H", "2i", 0.466, 0.9198, 0.2275], ["O", "2i", 0.2465, 0.9645, 0.0168], ["O", "2i", 0.2957, 0.6274, 0.5804], ["O", "2i", 0.3352, 0.1963, 0.9233], ["O", "2i", 0.4529, 0.6539, 0.7789], ["O", "2i", 0.4696, 0.1737, 0.4567], ["N", "2i", 0.0928, 0.0446, 0.3036], ["N", "2i", 0.1859, 0.8267, 0.7298], ["S", "2i", 0.3899, 0.7352, 0.6592]], "relaxed_in": "r²SCAN+rVV10", "starting_structure": "a measured one from the Crystallography Open Database"}, "values": {"filled_shells": {"C 2p": {"electrons_per_atom": 2.7, "centre_eV": -4.79, "lower_mark_eV": -9.1, "upper_mark_eV": -0.8}, "H 1s": {"electrons_per_atom": 0.7, "centre_eV": -5.3, "lower_mark_eV": -9.5, "upper_mark_eV": -2.4}, "O 2p": {"electrons_per_atom": 4.5, "centre_eV": -4.1, "lower_mark_eV": -7.6, "upper_mark_eV": -1.3}, "N 2p": {"electrons_per_atom": 3.4, "centre_eV": -3.85, "lower_mark_eV": -9.4, "upper_mark_eV": -0.6}, "S 3p": {"electrons_per_atom": 1.2, "centre_eV": -7.47, "lower_mark_eV": -10.8, "upper_mark_eV": -4.0}}, "shares_within_0.3_eV_of_the_valence_band_top_percent": {"C 2p": 74, "O 2p": 14, "N 2p": 8, "H 1s": 2, "the rest": 2}, "shares_within_0.3_eV_of_the_conduction_band_bottom_percent": {"C 2p": 67, "N 2p": 16, "O 2p": 5, "S 3p": 2, "H 1s": 2, "the rest": 8}, "shares_of_the_highest_filled_state_percent": {"C 2p": 67, "O 2p": 16, "N 2p": 12, "H 1s": 2, "the rest": 2}, "shares_of_the_lowest_empty_state_percent": {"C 2p": 72, "N 2p": 11, "O 2p": 5, "S 3p": 2, "H 1s": 1, "the rest": 8}}, "ground_state": {"method": "r²SCAN+rVV10", "program": "our DFT code", "energy_above_hull_meV_per_atom": 301, "magnetic_order": "none"}, "notes_on_the_results": {"notes": ["What a shell has below the lowest energy that is counted, as in the 2s bands of N, O and F, is left out, so its count can be short. That limit may run through a band here, so the marks and centres of S 3p may depend on it."]}, "run_times": {"this_property": ["Our DFT code, r²SCAN+rVV10 single point with density of states (58 atoms, 36 k-points, 324-point k-mesh for the density of states): 1.8 min on 16 vCPUs (AMD EPYC)."]}}